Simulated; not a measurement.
{"formula": "Ba2RhO4", "space_group": "I4/mmm", "property": "magnetic ordering temperature, exchange couplings and magnons", "method": {"name": "r²SCAN linear response, with a classical Monte Carlo", "program": "The DFT code and UppASD 6.0.2"}, "notes": ["These values belong to the calculated collinear order, which may well not be the real one, and another order would have others.", "The spins are turned slightly, with all the electrons free to relax, and the energy is mapped on E = −Σ J e·e over pairs of unit vectors, so a positive J favours parallel spins.", "The Curie–Weiss temperature is much rougher than an ordering temperature, and can have the wrong sign where couplings compete.", "A coupling's neighbours are the number of such pairs that an atom of its first site has, on average.", "An element's sites are numbered as they come in the structure.", "The remaining notes are on the crystal's structure and ground state.", "Without a U, r²SCAN can turn an insulating oxide or halide with moments into a metal.", "r²SCAN can give a metal moments that are too large, or that the real one lacks, and can choose the wrong order."], "caution": "Some of these results are doubtful; see the notes after them.", "values": {"curie_temperature_K": 156, "mean_field_temperature_K": 485, "curie_weiss_temperature_K": 485, "model_keeps_the_order": true, "magnon_bandwidth_meV": 604, "mean_spins_with_what_they_induce_μB": {"Rh": 1.13}, "chief_couplings": [{"pair": "Rh–Rh", "distance_Å": 4.01, "neighbours": 4, "J_meV": 46.4}, {"pair": "Rh–Rh", "distance_Å": 5.66, "neighbours": 4, "J_meV": -15.4}, {"pair": "Rh–Rh", "distance_Å": 7.24, "neighbours": 8, "J_meV": 0.06}, {"pair": "Rh–Rh", "distance_Å": 8.01, "neighbours": 4, "J_meV": 3.2}, {"pair": "Rh–Rh", "distance_Å": 8.96, "neighbours": 8, "J_meV": -1.7}]}, "structure": {"cell": {"a": 4.005, "c": 13.319}, "sites": [["Ba", "4e", 0, 0, 0.3556], ["Rh", "2a", 0, 0, 0], ["O", "4c", 0, 0.5, 0], ["O", "4e", 0, 0, 0.1538]], "relaxed_in": "r²SCAN", "starting_structure": "a calculated one, made by putting other elements into a structure from the Materials Project or the Crystallography Open Database and relaxing it with the learned potential PET-OMat"}, "ground_state": {"method": "r²SCAN", "program": "dft", "energy_above_hull_meV_per_atom": 10, "magnetic_order": "ferromagnetic", "kind_of_order_is_decided_in_this_method": false}, "notes_on_the_results": {"notes": ["An oxide or a halide without a gap is often a false metal, whose couplings can be far from the real crystal's.", "In this calculation it is a metal. The moment on O1 (0.17 μB) counts as induced, and not as a spin. Induced moments are by Hirshfeld's partitioning.", "All of one atom's couplings add up to: Rh +125 meV. The model fades them out between 12 and 24 Å, and each sum is of the faded ones, though the chief couplings are given whole.", "In the model this order is stable against every small turn, so no spiral, canting or other order lies lower. But the DFT code, with all the couplings that its k-mesh gives and none faded out, warned that the order is unstable. So it is doubtful that the order holds, though the model keeps it.", "In one direction its order has next to no stiffness, since its layers or chains are hardly coupled or since couplings cancel, and a lone layer or chain of such spins never quite orders. So the Monte Carlo's figure is only an estimate: the temperature at which the order spreads across the finite sample that was simulated, or across one of its layers. Whether and where the real crystal orders would depend on its anisotropy and on quantum fluctuations, which are left out. Couplings that oppose this order cancel 39% of those that favour it. The Monte Carlo's figure is sensitive to errors in that share.", "The magnons are from linear spin-wave theory without anisotropy, and the stiffness D of ħω = Dq² is 118 meV Å², the geometric mean of three principal values that run from 7.1 to 480. That is an exchange stiffness A of 0.50 pJ/m. But the long waves depend too much on distant couplings for that to be given as a value. The higher magnons would be broadened by the electrons' spin flips. The model holds these small moments at a fixed size, so its magnons may be far off.", "The response is on a k-mesh of 864 points, with a smearing of 0.1 eV.", "Moments this small change their size as they turn, which the model leaves out, so the temperatures may be wrong by a factor of two or more.", "A metal's distant couplings converge slowly. In our test on 142 metals of up to 16 atoms, by the force theorem, a k-mesh 1.5 times as fine, with the couplings faded out by 36 Å, changed the mean-field temperature by a median 1%. It changed those stiffnesses and magnon speeds that we would give as values by a median 3%, and one in ten by over 14%, and it reversed the order's stability against small turns in 9 of the metals.", "The remaining notes are on the crystal's structure and ground state.", "The magnetic order is undecided, since the lowest states are too close to rank with confidence.", "The ground state leaves out spin–orbit coupling, which is strong on Rh, and can change or remove the moments, and with them the order and any gap."]}, "run_times": {"this_property": ["r²SCAN single point (7 atoms, 147 k-points, spin-polarised, light settings): 8 s on 4 vCPUs (AMD EPYC).", "r²SCAN single point with exchange couplings (7 atoms, 864 k-points, spin-polarised): 3.7 min on 4 vCPUs (Intel Xeon).", "UppASD, classical Heisenberg Monte Carlo temperature scan with the model's ground state and spin waves (1 spin and 267 couplings per cell, supercells of some thousands of spins): 3.4 min on 2 vCPUs (Intel Xeon).", "Together these used 22 vCPU-minutes."]}}